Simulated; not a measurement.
{"formula": "Zr2RhAu", "space_group": "Amm2", "property": "electric field gradients and quadrupole couplings", "method": {"name": "r²SCAN", "program": "dft", "known_error": "These runs use's own PAW data, which differ from the ground state's."}, "notes": ["The gradients are for atoms at rest. Vzz is the tensor's principal value of largest size. A coupling is the size of eQVzz/h, for the isotope's tabulated quadrupole moment Q (Stone, IAEA, INDC(NDS)-0833, 2021). A site's number counts its element's sites in the structure's order.", "Spin–orbit coupling is left out, which can move the gradients at and beside Au. In our tests it moved some heavy elements' by next to nothing, and Bi's in Bi₂Se₃ by over half."], "caution": "Some of these results are doubtful; see the notes after them.", "values": {"sites": {"Zr1": {"Vzz_1e21_V_per_m2": -2.87, "asymmetry": 0.1, "isotope": "91Zr", "quadrupole_coupling_size_MHz": 12.2, "highest_NQR_line_MHz": 3.66}, "Zr2": {"Vzz_1e21_V_per_m2": -2.31, "asymmetry": 0.78, "isotope": "91Zr", "quadrupole_coupling_size_MHz": 9.82, "highest_NQR_line_MHz": 2.69}, "Rh": {"Vzz_1e21_V_per_m2": 5.73, "asymmetry": 0.89}, "Au": {"Vzz_1e21_V_per_m2": 32.0, "asymmetry": 0.05, "Vzz_axis": "along b", "isotope": "197Au", "quadrupole_coupling_size_MHz": 424, "highest_NQR_line_MHz": 212}}}, "structure": {"cell": {"a": 4.335, "b": 3.403, "c": 10.448}, "sites": [["Zr", "2a", 0, 0, 0], ["Zr", "2b", 0.5, 0, 0.2884], ["Rh", "2a", 0, 0, 0.7445], ["Au", "2b", 0.5, 0, 0.5613]], "relaxed_in": "r²SCAN", "starting_structure": "a calculated one from the Alexandria database"}, "ground_state": {"method": "r²SCAN", "program": "dft", "energy_above_hull_meV_per_atom": 6, "magnetic_order": "none"}, "notes_on_the_results": {"notes": ["By Löwdin's projections in the DFT code, Au's d orbitals hold 9.46 electrons, and dxy + dx²−y² − (dxz + dyz)/2 − dz² is −0.04, with z along the axis of Vzz. These counts move charge from anions to cations, so they compare only between sites with like neighbours, and to about 0.03 electron. A positive imbalance makes Vzz more positive, but uneven p orbitals, which aren't counted, often outweigh it.", "The gradient at Au is less sure than the known error says. Those of linear gold(I) were 11 to 38% too small, and those of square-planar gold(III) up to 1.9 mm/s off, most of all where the measured one is near zero.", "At Zr1, Zr2 and Rh, a coarser mesh of k-points may change the gradient by up to a quarter, or by 0.04 × 10²¹ V/m² where it is small.", "Where the asymmetry is near 1, Vzz's sign and axis say little."]}, "run_times": {"this_property": ["r²SCAN single point with electric field gradients (4 atoms, 13,056 k-points): 1.9 min on 16 vCPUs (Intel Xeon).", "r²SCAN single point with electric field gradients on a coarser k-mesh as a check (4 atoms, 4,992 k-points): 2.2 min on 4 vCPUs (Intel Xeon).", "r²SCAN single point (4 atoms, 3,000 k-points): 48 s on 4 vCPUs (AMD EPYC).", "Together these used 43 vCPU-minutes."]}}